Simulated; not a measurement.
{"series": "Ions by the loss of O from PtOₙ, in the gas", "what_changes": "the number of O ligands, n", "about": "These values are gathered from the members' own records, and the series may have further members that aren't given here. A pair of members is compared in the methods that have both. The methods disagree on it if two put it in opposite orders, each by more than any stated margin, and it's otherwise too close to tell if one is within that margin. Signs are counted likewise. A percentage is null where the mean size is within the margin. Agreement between methods doesn't show that they're right.", "quantities": [{"quantity": "the threshold at 0 K of dissociative attachment, with the electron on what is lost, in eV", "methods_and_checks": ["A threshold is the least energy that an electron has to bring for the parts at rest, with no barrier or resonance calculated, and a negative one means that the step gives out energy. Single points in PySCF, in a triple-zeta basis with diffuse functions (quadruple zeta for CCSD(T)), on ωB97X-D3(BJ) structures, with a shared spin–orbit shift and, unless the value is vertical, zero-point energy. A member may never have been made. Each ion has the lowest form that any start reached. Other isomers weren't searched for, and may lie lower. Thresholds of attachment aren't checked against measurements."], "members": [{"member": "e⁻ + PtO → Pt + O⁻", "note": "ωB97M-V is 0.44 eV from CCSD(T) for this value, so the main value is unsure. The spin–orbit shift, which is only rough for a transition metal's ions, is 0.13 eV for this value. Its own record has more doubts.", "ωB97M-V": 2.2, "PBE0-D3(BJ)": 2.55, "r²SCAN-D4": 3.13, "B2GP-PLYP-D3(BJ)": 2.7, "CCSD(T)": 2.64}, {"member": "e⁻ + PtO2 → PtO + O⁻", "note": "ωB97M-V is 0.94 eV from CCSD(T) for this value, so the main value is unsure. CCSD(T) is unsure, since its triples move it by 0.96 eV for this value.", "ωB97M-V": 2.87, "PBE0-D3(BJ)": 3.1, "r²SCAN-D4": 3.55, "B2GP-PLYP-D3(BJ)": 4.0, "CCSD(T)": 3.8}, {"member": "e⁻ + PtO3 → PtO2 + O⁻", "ωB97M-V": 0.87, "PBE0-D3(BJ)": 1.29, "r²SCAN-D4": 1.62, "B2GP-PLYP-D3(BJ)": 0.69, "CCSD(T)": 0.64}], "agreement": {"margin": 0.05, "all methods": {"on_each_member's_sign": {"agree": 3, "disagree": 0}, "on_each_pair's_order": {"agree": 3, "disagree": 0}}, "PBE0-D3(BJ) against ωB97M-V": {"on_each_member's_sign": {"agree": 3, "disagree": 0}, "on_each_pair's_order": {"agree": 3, "disagree": 0}, "mean_difference": 0.333, "mean_absolute_difference_as_percent_of_the_mean_size": 16.8, "mean_absolute_difference_in_changes_between_members_as_percent_of_their_mean_size": 9.5}, "r²SCAN-D4 against ωB97M-V": {"on_each_member's_sign": {"agree": 3, "disagree": 0}, "on_each_pair's_order": {"agree": 3, "disagree": 0}, "mean_difference": 0.787, "mean_absolute_difference_as_percent_of_the_mean_size": 39.7, "mean_absolute_difference_in_changes_between_members_as_percent_of_their_mean_size": 12.5}, "B2GP-PLYP-D3(BJ) against ωB97M-V": {"on_each_member's_sign": {"agree": 3, "disagree": 0}, "on_each_pair's_order": {"agree": 3, "disagree": 0}, "mean_difference": 0.483, "mean_absolute_difference_as_percent_of_the_mean_size": 30.5, "mean_absolute_difference_in_changes_between_members_as_percent_of_their_mean_size": 65.5}, "CCSD(T) against ωB97M-V": {"on_each_member's_sign": {"agree": 3, "disagree": 0}, "on_each_pair's_order": {"agree": 3, "disagree": 0}, "mean_difference": 0.38, "mean_absolute_difference_as_percent_of_the_mean_size": 26.9, "mean_absolute_difference_in_changes_between_members_as_percent_of_their_mean_size": 58.0}}}, {"quantity": "the threshold at 0 K of dissociative ionisation, in eV", "methods_and_checks": ["A threshold is the least energy that an electron has to bring for the parts at rest, with no barrier or resonance calculated, and a negative one means that the step gives out energy. Single points in PySCF, in a triple-zeta basis with diffuse functions (quadruple zeta for CCSD(T)), on ωB97X-D3(BJ) structures, with a shared spin–orbit shift and, unless the value is vertical, zero-point energy. A member may never have been made. Each ion has the lowest form that any start reached. Other isomers weren't searched for, and may lie lower. The check that follows covers only the members that are marked as within it. On 16 measured thresholds of dissociative ionisation (of halomethanes, three hydrides and three carbonyls), ωB97M-V is off by a mean of 0.25 eV (2.1%), which passes the limit of 3% that was set beforehand, as do its trends."], "members": [{"member": "e⁻ + PtO → Pt⁺ + O + 2 e⁻", "note": "ωB97M-V is 0.56 eV from CCSD(T) for this value, so the main value is unsure. CCSD(T) is unsure, since its triples move it by 0.75 eV for this value. Its own record has more doubts.", "ωB97M-V": 12.33, "PBE0-D3(BJ)": 12.9, "r²SCAN-D4": 13.81, "B2GP-PLYP-D3(BJ)": 13.0, "CCSD(T)": 12.9}, {"member": "e⁻ + PtO2 → PtO⁺ + O + 2 e⁻", "note": "ωB97M-V is 1.16 eV from CCSD(T) for this value, so the main value is unsure. CCSD(T) is unsure, since its triples move it by 1.34 eV for this value.", "ωB97M-V": 13.97, "PBE0-D3(BJ)": 14.26, "r²SCAN-D4": 15.1, "B2GP-PLYP-D3(BJ)": 15.5, "CCSD(T)": 15.13}, {"member": "e⁻ + PtO3 → PtO2⁺ + O + 2 e⁻", "note": "ωB97M-V is 0.45 eV from CCSD(T) for this value, so the main value is unsure. CCSD(T) is unsure, since its triples move it by 0.91 eV for this value. Its own record has more doubts.", "ωB97M-V": 13.65, "PBE0-D3(BJ)": 13.98, "r²SCAN-D4": 14.6, "B2GP-PLYP-D3(BJ)": 15.1, "CCSD(T)": 14.1}], "agreement": {"margin": 0.05, "all methods": {"on_each_member's_sign": {"agree": 3, "disagree": 0}, "on_each_pair's_order": {"agree": 3, "disagree": 0}}, "PBE0-D3(BJ) against ωB97M-V": {"on_each_member's_sign": {"agree": 3, "disagree": 0}, "on_each_pair's_order": {"agree": 3, "disagree": 0}, "mean_difference": 0.397, "mean_absolute_difference_as_percent_of_the_mean_size": 3.0, "mean_absolute_difference_in_changes_between_members_as_percent_of_their_mean_size": 17.1}, "r²SCAN-D4 against ωB97M-V": {"on_each_member's_sign": {"agree": 3, "disagree": 0}, "on_each_pair's_order": {"agree": 3, "disagree": 0}, "mean_difference": 1.19, "mean_absolute_difference_as_percent_of_the_mean_size": 8.9, "mean_absolute_difference_in_changes_between_members_as_percent_of_their_mean_size": 32.3}, "B2GP-PLYP-D3(BJ) against ωB97M-V": {"on_each_member's_sign": {"agree": 3, "disagree": 0}, "on_each_pair's_order": {"agree": 3, "disagree": 0}, "mean_difference": 1.22, "mean_absolute_difference_as_percent_of_the_mean_size": 9.1, "mean_absolute_difference_in_changes_between_members_as_percent_of_their_mean_size": 52.4}, "CCSD(T) against ωB97M-V": {"on_each_member's_sign": {"agree": 3, "disagree": 0}, "on_each_pair's_order": {"agree": 3, "disagree": 0}, "mean_difference": 0.727, "mean_absolute_difference_as_percent_of_the_mean_size": 5.5, "mean_absolute_difference_in_changes_between_members_as_percent_of_their_mean_size": 43.3}}}, {"quantity": "the threshold at 0 K of dissociative attachment, with the electron on what remains, in eV", "methods_and_checks": ["A threshold is the least energy that an electron has to bring for the parts at rest, with no barrier or resonance calculated, and a negative one means that the step gives out energy. Single points in PySCF, in a triple-zeta basis with diffuse functions (quadruple zeta for CCSD(T)), on ωB97X-D3(BJ) structures, with a shared spin–orbit shift and, unless the value is vertical, zero-point energy. A member may never have been made. Each ion has the lowest form that any start reached. Other isomers weren't searched for, and may lie lower. Thresholds of attachment aren't checked against measurements."], "members": [{"member": "e⁻ + PtO → Pt⁻ + O", "note": "The spin–orbit shift, which is only rough for a transition metal's ions, is 0.17 eV for this value.", "ωB97M-V": 1.93, "PBE0-D3(BJ)": 2.02, "r²SCAN-D4": 2.54, "B2GP-PLYP-D3(BJ)": 2.1, "CCSD(T)": 1.91}, {"member": "e⁻ + PtO2 → PtO⁻ + O", "note": "ωB97M-V is 0.77 eV from CCSD(T) for this value, so the main value is unsure. CCSD(T) is unsure, since its triples move it by 1.01 eV for this value.", "ωB97M-V": 2.23, "PBE0-D3(BJ)": 2.39, "r²SCAN-D4": 2.96, "B2GP-PLYP-D3(BJ)": 3.33, "CCSD(T)": 3.0}, {"member": "e⁻ + PtO3 → PtO2⁻ + O", "ωB97M-V": -0.64, "PBE0-D3(BJ)": -0.23, "r²SCAN-D4": 0.38, "B2GP-PLYP-D3(BJ)": -0.35, "CCSD(T)": -0.52}], "agreement": {"margin": 0.05, "all methods": {"on_each_member's_sign": {"agree": 2, "disagree": 1}, "on_each_pair's_order": {"agree": 3, "disagree": 0}}, "PBE0-D3(BJ) against ωB97M-V": {"on_each_member's_sign": {"agree": 3, "disagree": 0}, "on_each_pair's_order": {"agree": 3, "disagree": 0}, "mean_difference": 0.22, "mean_absolute_difference_as_percent_of_the_mean_size": 13.8, "mean_absolute_difference_in_changes_between_members_as_percent_of_their_mean_size": 11.1}, "r²SCAN-D4 against ωB97M-V": {"on_each_member's_sign": {"agree": 2, "disagree": 1}, "on_each_pair's_order": {"agree": 3, "disagree": 0}, "mean_difference": 0.787, "mean_absolute_difference_as_percent_of_the_mean_size": 49.2, "mean_absolute_difference_in_changes_between_members_as_percent_of_their_mean_size": 14.3}, "B2GP-PLYP-D3(BJ) against ωB97M-V": {"on_each_member's_sign": {"agree": 3, "disagree": 0}, "on_each_pair's_order": {"agree": 3, "disagree": 0}, "mean_difference": 0.52, "mean_absolute_difference_as_percent_of_the_mean_size": 32.5, "mean_absolute_difference_in_changes_between_members_as_percent_of_their_mean_size": 32.4}, "CCSD(T) against ωB97M-V": {"on_each_member's_sign": {"agree": 3, "disagree": 0}, "on_each_pair's_order": {"agree": 3, "disagree": 0}, "mean_difference": 0.29, "mean_absolute_difference_as_percent_of_the_mean_size": 19.0, "mean_absolute_difference_in_changes_between_members_as_percent_of_their_mean_size": 27.5}}}]}